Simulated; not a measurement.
{"formula": "MgAu14Ga", "space_group": "P4/mmm", "property": "optical response and colour of a metal", "method": {"name": "r²SCAN", "program": "dft", "known_error": "In our tests on 21 metals, its reflectance near 633 nm missed the measured one by 4 percentage points in the median, but by 19 to 28 in copper, TiN and AuAl₂, and in an earlier test by 38 in VN."}, "notes": ["The spectrum is that of independent particles, without local fields or spin–orbit coupling. The free electrons' damping isn't calculated, but taken as 0.1 eV. The transitions between bands are smeared by 0.1 eV, and their lifetimes, which would smooth peaks and dips, are left out.", "A reflectance is a flat surface's at normal incidence, and the colour is that of its mirror reflection in daylight. They and ε are means over polarisations. The film is free-standing and has that mean ε, and the sunlight is AM1.5G. The sphere is far smaller than the wavelength, and a value for a range is a mean over photon energy.", "r²SCAN puts the filled d bands of Au too high, so any transitions from them begin too low, in a true metal by some tenths of an eV.", "The lowest plasmon is taken as the first energy at which ε₁ rises through zero with an ε₂ under 2, or under 5 if that zero is sharp."], "values": {"unscreened_plasma_energy_of_free_electrons_eV": 6.9, "least_unscreened_plasma_energy_over_polarisations_eV": 6.82, "polarisation_of_plasmon_and_onset": "none, as they are those of the mean ε", "lowest_plasmon_eV": null, "interband_onset_eV": null, "reflectance_percent": {"450 nm": 49, "550 nm": 60, "633 nm": 79, "650 nm": 82}, "permittivity_at_633_nm": {"ε1": -11, "ε2": 5.6}, "interband_ε2": {"0.5 eV": 103, "0.75 eV": 39, "1 eV": 17, "1.25 eV": 9.8, "1.5 eV": 6.6, "2 eV": 5.1, "3 eV": 9.2, "5 eV": 4.7}, "plasmonic_quality_−ε1/ε2_at_633_nm": 2.0, "colour_CIELAB": {"L*": 83, "a*": 9, "b*": 14, "C*": 17}, "sunlight_absorbed_by_an_opaque_piece_percent": 23, "daylight_through_a_10_nm_film_percent": 48, "width_of_hyperbolic_range_eV": 0.0, "absorption_of_a_small_sphere_in_water_um2_per_um3": {"400 to 700 nm": 27, "700 to 1350 nm": 1.6}, "mean_interband_ε2_from_800_to_2500_nm": 27}, "structure": {"cell": {"a": 5.81, "c": 8.227}, "sites": [["Mg", "1a", 0, 0, 0], ["Au", "1b", 0, 0, 0.5], ["Au", "1d", 0.5, 0.5, 0.5], ["Au", "2e", 0, 0.5, 0.5], ["Au", "2f", 0, 0.5, 0], ["Au", "8r", 0.25, 0.25, 0.2444], ["Ga", "1c", 0.5, 0.5, 0]], "relaxed_in": "r²SCAN", "starting_structure": "a calculated one from the Alexandria database"}, "ground_state": {"method": "r²SCAN", "program": "dft", "energy_above_hull_meV_per_atom": 26, "magnetic_order": "none"}, "notes_on_the_results": {"notes": ["The free electrons' plasma energy is 6.90 eV (6.9 across c and 6.8 along c). The mean ε₁ first rises through zero at 5.16 eV, but with an ε₂ of 4.7 that is too damped to count as a plasmon. With such a loss a zero counts only if its width is under a fifth of its energy, and this one's width is more than that energy. The mean ε has no plasmon up to 22 eV.", "Up to 8 eV, the mean ε₂ of the transitions between bands has a local peak of 9.4 at 3.0 eV. It is already over 1 at 0.3 eV, the lowest energy that is looked at, so no onset is given.", "Between 0.5 and 5 eV, a small sphere of it in water absorbs with its most prominent peak at 2.39 eV, where its cross-section for each volume is 36 μm² per μm³ and ε is −4.4 + 6.9i for the polarisation that absorbs most. By 5 eV that cross-section has risen further, to 77. The sphere's plasmon needs ε₁ near −3.5 and a small ε₂.", "From 7.25 eV to 7.87 eV, ε₁ is negative for one polarisation and positive for another, and that is the widest of several such stretches. But to count as hyperbolic it has to be larger in size than ε₂ in both, and no such range is 0.05 eV wide. Within that stretch it comes nearest at 7.48 eV, where ε is −0.05 + 4.2i across c and 0.29 + 4.3i along c."]}, "run_times": {"this_property": ["r²SCAN single point with independent-particle optics (16 atoms, 216 k-points, 229 bands, k·p interpolation between the k-points): 5.7 min on 4 vCPUs (Intel Xeon)."]}}